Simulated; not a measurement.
{"material": "amorphous SiO₂/largely crystalline HfO₂ with an oxide layer of 50% Al and 50% In", "family": "dipole layers between amorphous silica and largely crystalline hafnia", "design": {"dopant": "Al", "codopant": "In", "share": 50}, "added_cations_1e14_per_cm2": {"Al": 3.63, "In": 3.63}, "method": "Learned potentials made this structure. NEP89 quenched the two films, and PET-MAD relaxed them, and then, with every mass set to 25 u, melted the middle of the stack at 5000 K, held it at 3200 K for 4.5 ps, cooled it to 1400 K in 9 ps and then to 100 K, and relaxed it. r²SCAN at 500 eV (PAW, Γ point, dipole correction) then relaxed it for up to 12 steps, towards 0.12 eV/Å. Atoms tagged 0 stayed where the potentials put them, and those tagged 2 moved as one body. The undoped stacks' and crystalline oxides' values were calculated beforehand in the DFT code, with the same PAW files. A threshold shift is the vacuum step of a blank, which is the same stack with a layer of HfO₂, less this stack's.", "check_against_measurements": "This method missed its check: for six elements, differences between mean shifts were 0.32 V off, where 0.25 was allowed and predicting no change gives 0.44. That supports a large change's direction, and not its size. The other quantities are unchecked. Measured with Al alone, in other stacks: +40 mV for each 10¹⁴/cm² (Suarez-Segovia et al., IEEE Electron Device Letters), and +0.12 V for 0.56 nm of its oxide (Zheng et al., IEEE Transactions on Electron Devices, 2022). No measured shift was compared for In.", "limits": "There is no silicon channel, gate metal or fixed charge, and the layer was put at the interface by hand. The potentials have no explicit long-range electrostatics. PET-MAD's energies favour large dipoles more than r²SCAN's do, so it probably exaggerates differences between layers. The slab's free faces can set its gap. The melt's height is fixed by an assumed volume for each oxide, which the added thickness mostly repeats.", "note": "This is one small glass. Its step scatters from glass to glass by 0.6 to 1.2 V, depending on the layer, so only the mean of many is a prediction. A state's shares are as the DFT code divides it among the atoms, and another division would give other shares.", "zero_of_the_shifts": "The blank only adds HfO₂ to HfO₂, which should shift nothing, yet its vacuum step lies 0.26 ± 0.05 V from that of the stack with no layer, for an unknown cause. So the zero of these shifts is unsure by about that much, and those from the blank were mostly more negative than the measured ones.", "threshold_shift_of_all_cells_V": {"mean": 0.037, "standard_error": 0.075, "cells": 128, "mean_from_the_stack_with_no_layer": 0.302}, "r2SCAN": {"vacuum_step_hafnia_less_silica_eV": -1.03, "slab_gap_eV": 3.178, "highest_filled_state_shares": {"O": 0.95, "Si": 0.0, "Hf": 0.04, "In": 0.01, "Al": 0.0}, "lowest_empty_state_shares": {"O": 0.56, "Si": 0.06, "Hf": 0.05, "In": 0.32, "Al": 0.02}, "threshold_shift_V": -0.645, "largest_force_left_eV_per_angstrom": 0.098, "dopants": {"Al": {"effective_coordination_number": 4.15, "oxygen_bond_angstrom": 1.791, "share_of_its_oxygens_on_Si": 0.5, "share_of_its_oxygens_on_Hf": 0.56}, "In": {"effective_coordination_number": 4.39, "oxygen_bond_angstrom": 2.105, "share_of_its_oxygens_on_Si": 0.56, "share_of_its_oxygens_on_Hf": 0.61}}, "Si_O_Si_bridges": 40, "oxygens_on_one_Si": 17, "O_O_bonds": 0}, "structure_from_the_learned_potentials": {"cell_angstrom": [10.5, 10.5, 29.0], "elements": "O O O Si O O O Si Si Si O O O O Si O O O O O O O O O O Si Si O O O Si Si O Si O O Si O O O Si Si Si O Si O O Si O O O O O O O O Si O Si O O Si Si O Si O Si Si O Si O O O Hf O O Hf O O Hf O O O Hf O O Hf Hf Hf O O Hf Hf O O O Hf Hf O O O O O O O Hf O Hf Hf Hf O O O O O O O Hf O O Hf O O Hf O Hf O O O Hf Hf O Hf O O O O O O O O Hf Hf O In O In O Al O Al Al In O Al O O O O O O In O O", "tags": "10011101101011011000001010011010111000100000101001110010001011000011011122122111111212222111221121222212211112121222111122112111111121211222212111111111111111111111", "positions_angstrom": [[8.78, 9.207, 12.952], [8.244, 7.063, 5.244], [1.873, 1.411, 7.063], [1.834, 3.716, 11.506], [9.64, 1.995, 12.962], [2.656, 6.61, 10.212], [1.326, 9.439, 7.332], [6.491, 6.688, 10.519], [9.93, 2.785, 9.664], [7.905, 9.722, 8.539], [7.29, 1.14, 12.683], [9.821, 8.393, 6.522], [5.935, 5.564, 11.527], [6.416, 4.318, 14.861], [4.308, 3.884, 6.452], [3.487, 8.199, 12.208], [5.558, 3.244, 10.382], [9.495, 9.501, 8.869], [7.973, 9.884, 5.328], [5.726, 4.216, 5.729], [7.394, 2.097, 5.596], [3.8, 10.243, 7.557], [7.747, 7.0, 14.132], [7.485, 3.846, 7.645], [7.29, 5.959, 9.303], [7.238, 3.66, 6.033], [0.405, 1.994, 6.812], [0.765, 2.975, 10.507], [4.943, 3.708, 13.056], [1.698, 5.361, 7.799], [4.877, 4.799, 14.386], [2.68, 9.256, 8.18], [7.501, 3.608, 12.214], [3.556, 7.948, 10.63], [8.79, 1.936, 10.491], [7.784, 0.582, 7.658], [1.443, 4.853, 6.268], [3.001, 4.612, 5.758], [1.927, 2.806, 12.817], [8.394, 4.509, 5.254], [8.338, 4.94, 8.503], [3.43, 1.327, 7.453], [1.965, 6.646, 8.738], [0.536, 7.417, 8.795], [8.524, 7.57, 12.827], [4.382, 4.26, 8.056], [9.315, 4.28, 9.565], [0.031, 8.687, 7.925], [7.431, 8.528, 7.501], [2.899, 9.292, 9.853], [5.194, 7.652, 10.243], [7.621, 7.532, 11.418], [0.649, 3.451, 6.176], [0.347, 5.81, 5.465], [6.99, 9.905, 9.812], [4.195, 2.248, 6.365], [9.213, 5.822, 5.78], [9.158, 5.789, 7.407], [5.931, 3.991, 11.772], [9.852, 1.128, 5.932], [3.124, 3.906, 10.525], [1.479, 0.949, 16.061], [8.248, 0.815, 6.105], [3.086, 7.684, 8.119], [8.273, 8.459, 6.085], [10.147, 2.132, 8.208], [0.567, 5.787, 13.303], [4.201, 3.368, 9.448], [3.798, 1.894, 8.925], [8.352, 2.207, 12.02], [1.33, 6.697, 14.388], [3.791, 4.418, 15.518], [9.171, 1.004, 21.48], [5.248, 9.84, 22.181], [6.574, 2.7, 16.833], [3.974, 2.698, 23.379], [5.447, 6.161, 21.868], [5.247, 0.395, 18.036], [9.575, 7.866, 21.125], [1.826, 4.44, 19.533], [1.223, 4.894, 17.58], [9.485, 5.825, 16.029], [4.701, 1.68, 15.528], [2.867, 7.724, 23.125], [4.772, 6.312, 13.96], [1.079, 4.374, 21.686], [5.341, 2.628, 21.838], [7.801, 0.961, 23.017], [0.41, 6.37, 21.668], [8.591, 2.427, 15.352], [2.928, 9.678, 19.193], [6.73, 0.41, 19.391], [2.627, 4.377, 22.988], [3.428, 9.678, 23.574], [8.81, 3.72, 21.117], [7.273, 6.753, 20.885], [0.009, 2.572, 21.945], [1.655, 0.71, 19.015], [6.046, 8.109, 22.67], [6.896, 5.948, 23.366], [3.833, 4.281, 21.343], [6.361, 4.346, 21.461], [3.297, 3.569, 18.114], [8.761, 9.482, 22.979], [1.173, 8.319, 22.216], [9.778, 5.823, 17.921], [5.126, 6.399, 19.738], [3.749, 9.472, 16.999], [7.545, 4.251, 19.614], [8.022, 7.583, 22.54], [0.501, 0.971, 14.661], [9.17, 2.631, 23.498], [8.234, 0.884, 18.0], [1.496, 2.707, 23.551], [1.597, 6.132, 23.429], [1.151, 0.715, 22.01], [10.31, 7.77, 17.785], [6.694, 7.701, 19.038], [2.598, 7.829, 17.384], [4.575, 8.712, 15.309], [10.258, 9.811, 21.417], [3.901, 7.751, 21.467], [0.115, 10.044, 19.482], [4.731, 2.227, 17.467], [6.185, 0.018, 23.756], [3.518, 7.664, 19.38], [5.726, 9.316, 20.22], [1.198, 2.464, 19.954], [8.052, 9.326, 19.448], [9.293, 9.568, 17.791], [6.449, 2.078, 14.85], [8.85, 3.656, 18.191], [7.933, 4.274, 22.864], [2.2, 6.326, 20.115], [6.464, 0.9, 21.452], [6.188, 2.633, 19.466], [7.752, 5.944, 18.506], [6.695, 2.713, 23.347], [9.326, 6.007, 22.876], [3.851, 0.902, 21.503], [4.052, 5.989, 23.387], [9.116, 0.268, 14.336], [2.726, 1.097, 23.149], [10.436, 5.376, 19.804], [0.98, 7.985, 15.964], [7.555, 8.465, 17.193], [6.896, 9.742, 11.75], [9.664, 9.405, 15.678], [4.466, 7.998, 13.628], [5.95, 8.9, 13.271], [0.627, 2.677, 13.978], [8.313, 2.398, 17.123], [6.726, 8.612, 15.327], [9.821, 6.644, 12.64], [2.422, 4.034, 16.567], [1.61, 2.674, 15.713], [7.249, 0.217, 15.164], [1.406, 5.203, 12.044], [2.831, 1.053, 17.285], [0.407, 0.729, 17.329], [2.076, 9.887, 15.742], [8.382, 4.924, 14.686], [10.366, 4.391, 13.93], [5.013, 8.168, 17.976]]}, "structure_after_r2SCAN": {"cell_angstrom": [10.5, 10.5, 29.0], "elements": "O O O Si O O O Si Si Si O O O O Si O O O O O O O O O O Si Si O O O Si Si O Si O O Si O O O Si Si Si O Si O O Si O O O O O O O O Si O Si O O Si Si O Si O Si Si O Si O O O Hf O O Hf O O Hf O O O Hf O O Hf Hf Hf O O Hf Hf O O O Hf Hf O O O O O O O Hf O Hf Hf Hf O O O O O O O Hf O O Hf O O Hf O Hf O O O Hf Hf O Hf O O O O O O O O Hf Hf O In O In O Al O Al Al In O Al O O O O O O In O O", "tags": "10011101101011011000001010011010111000100000101001110010001011000011011122122111111212222111221121222212211112121222111122112111111121211222212111111111111111111111", "positions_angstrom": [[8.759, 9.015, 12.836], [8.244, 7.063, 5.244], [1.873, 1.411, 7.063], [1.88, 3.546, 11.469], [9.576, 1.708, 12.889], [2.641, 6.557, 10.197], [1.326, 9.439, 7.332], [6.462, 6.615, 10.46], [9.912, 2.77, 9.658], [7.905, 9.722, 8.539], [7.136, 1.041, 12.556], [9.821, 8.393, 6.522], [5.985, 5.484, 11.5], [6.302, 3.971, 14.783], [4.308, 3.884, 6.452], [3.396, 8.082, 12.191], [5.646, 3.206, 10.284], [9.495, 9.501, 8.869], [7.973, 9.884, 5.328], [5.726, 4.216, 5.729], [7.394, 2.097, 5.596], [3.8, 10.243, 7.557], [7.764, 6.732, 13.923], [7.485, 3.846, 7.645], [7.219, 5.914, 9.215], [7.238, 3.66, 6.033], [0.405, 1.994, 6.812], [0.783, 2.897, 10.447], [4.868, 3.563, 12.879], [1.698, 5.361, 7.799], [4.791, 4.52, 14.29], [2.68, 9.256, 8.18], [7.522, 3.512, 12.228], [3.524, 7.899, 10.615], [8.76, 1.909, 10.438], [7.784, 0.582, 7.658], [1.443, 4.853, 6.268], [3.001, 4.612, 5.758], [1.929, 2.566, 12.73], [8.394, 4.509, 5.254], [8.338, 4.94, 8.503], [3.43, 1.327, 7.453], [1.965, 6.646, 8.738], [0.536, 7.417, 8.795], [8.553, 7.384, 12.659], [4.382, 4.26, 8.056], [9.309, 4.278, 9.575], [0.031, 8.687, 7.925], [7.431, 8.528, 7.501], [2.882, 9.264, 9.855], [5.161, 7.583, 10.233], [7.666, 7.423, 11.253], [0.649, 3.451, 6.176], [0.347, 5.81, 5.465], [6.979, 9.882, 9.803], [4.195, 2.248, 6.365], [9.213, 5.822, 5.78], [9.158, 5.789, 7.407], [5.946, 3.904, 11.712], [9.852, 1.128, 5.932], [3.18, 3.823, 10.526], [1.422, 0.586, 15.952], [8.248, 0.815, 6.105], [3.086, 7.684, 8.119], [8.273, 8.459, 6.085], [10.147, 2.132, 8.208], [0.509, 5.514, 13.187], [4.248, 3.346, 9.428], [3.798, 1.894, 8.925], [8.299, 2.043, 11.975], [1.226, 6.36, 14.335], [3.654, 4.123, 15.349], [8.959, 0.452, 21.281], [5.036, 9.288, 21.982], [6.496, 2.282, 16.738], [3.762, 2.146, 23.18], [5.235, 5.609, 21.67], [5.149, -0.092, 17.849], [9.354, 7.322, 20.936], [1.668, 3.926, 19.37], [1.095, 4.444, 17.415], [9.239, 5.212, 15.867], [4.589, 1.358, 15.439], [2.655, 7.171, 22.926], [4.74, 6.059, 13.924], [0.867, 3.822, 21.487], [5.129, 2.075, 21.639], [7.589, 0.409, 22.818], [0.197, 5.818, 21.469], [8.55, 1.888, 15.298], [2.835, 9.172, 19.023], [6.6, -0.1, 19.23], [2.415, 3.824, 22.789], [3.216, 9.126, 23.375], [8.615, 3.199, 20.936], [7.124, 6.077, 20.67], [-0.204, 2.02, 21.746], [1.541, 0.203, 18.894], [5.834, 7.557, 22.471], [6.684, 5.396, 23.167], [3.621, 3.729, 21.144], [6.149, 3.794, 21.262], [3.21, 3.194, 17.972], [8.549, 8.93, 22.78], [0.96, 7.766, 22.017], [9.661, 5.327, 17.709], [4.985, 5.862, 19.531], [3.679, 9.064, 16.892], [7.365, 3.915, 19.475], [7.81, 7.03, 22.341], [0.509, 0.61, 14.505], [8.958, 2.078, 23.299], [8.111, 0.423, 17.889], [1.284, 2.154, 23.352], [1.385, 5.58, 23.23], [0.939, 0.163, 21.811], [10.159, 7.293, 17.571], [6.564, 7.211, 18.836], [2.508, 7.364, 17.207], [4.529, 8.45, 15.183], [10.046, 9.259, 21.218], [3.688, 7.199, 21.268], [0.01, 9.508, 19.3], [4.657, 1.814, 17.432], [5.972, -0.534, 23.557], [3.373, 7.13, 19.164], [5.59, 8.77, 20.031], [1.052, 1.945, 19.789], [7.942, 8.826, 19.318], [9.178, 9.116, 17.661], [6.342, 1.704, 14.788], [8.693, 3.214, 18.128], [7.721, 3.722, 22.665], [2.046, 5.798, 19.926], [6.252, 0.347, 21.253], [5.938, 2.111, 19.293], [7.634, 5.521, 18.277], [6.482, 2.161, 23.148], [9.114, 5.455, 22.677], [3.638, 0.349, 21.304], [3.84, 5.437, 23.188], [9.08, 0.003, 14.309], [2.514, 0.545, 22.95], [10.243, 4.879, 19.626], [0.903, 7.65, 15.867], [7.431, 8.069, 17.044], [6.844, 9.588, 11.731], [9.571, 9.053, 15.563], [4.406, 7.73, 13.544], [5.921, 8.536, 13.116], [0.6, 2.353, 13.852], [8.225, 1.958, 17.045], [6.671, 8.256, 15.164], [9.84, 6.439, 12.461], [2.355, 3.666, 16.427], [1.543, 2.306, 15.6], [7.117, -0.172, 14.96], [1.479, 5.029, 11.997], [2.745, 0.666, 17.219], [0.32, 0.33, 17.197], [2.011, 9.513, 15.652], [8.223, 4.644, 14.308], [10.288, 4.089, 13.688], [4.895, 7.659, 17.79]]}, "run_times": ["melt and quench of 2 cells with the learned potential PET-MAD, 64 runs (164 atoms): 1,983 to 5,738 s each on 4 vCPUs (AMD EPYC, Intel Xeon).", "r²SCAN relaxation, 128 runs (164 atoms): 97 to 1,461 s each on 16 vCPUs (AMD EPYC, Intel Xeon).", "HSE06 single point, 4 runs (164 atoms): 412 to 609 s each on 16 vCPUs (AMD EPYC)."]}